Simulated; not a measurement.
{"formula": "Ca2Pd5Cu2In", "space_group": "P4/mbm", "property": "dilute substitutional solute", "of": {"solute": "Zn"}, "method": {"name": "r²SCAN supercell, relaxed in a fixed cell and corrected for its strain", "program": "dft", "known_error": "In pure non-magnetic metals, plain r²SCAN missed 22 measured heats of solution by 0.13 eV on average and up to 0.5, 32 changes of volume by 0.6 Å³ and up to 3.8, with transition metals' the worst, and 18 bindings with a vacancy by 0.07 eV and up to 0.2, and all three heats at saturation were 0.3 to 0.7 eV too high; no compound was checked."}, "notes": ["One atom of Zn took the place of one of Cu or In or Pd or Ca in a supercell of 60 atoms that repeats every 9.5 Å, and the atoms were relaxed in the fixed cell. Each of five unlike sites was calculated.", "An element's sites are numbered in the order in which the structure lists them."], "caution": "Some of these results are doubtful; see the notes after them.", "structure": {"cell": {"a": 9.48, "c": 3.837}, "sites": [["Ca", "4g", 0.1741, 0.6741, 0], ["Pd", "2c", 0, 0.5, 0.5], ["Pd", "8j", 0.0676, 0.2075, 0.5], ["Cu", "4g", 0.3768, 0.8768, 0], ["In", "2a", 0, 0, 0]], "relaxed_in": "r²SCAN", "starting_structure": "a calculated one from the Alexandria database"}, "values": {"replaces": "Cu", "heat_of_solution_from_its_element_eV": -0.65, "chemical_potential_of_the_replaced_atom_for_that_heat_from_its_element_eV": -0.03, "heat_of_solution_at_saturation_eV": 0.03, "change_of_volume_Å3_per_solute_atom": 2.0}, "ground_state": {"method": "r²SCAN", "program": "dft", "energy_above_hull_meV_per_atom": 0, "magnetic_order": "none"}, "notes_on_the_results": {"notes": ["Its heat of solution on Cu is −0.65 eV, counted from hcp Zn (space group P6_3/mmc), so dissolving it gives off heat. That is for the growth of the host that favours the solute most, with a chemical potential, counted from the element at 0 K, of −0.03 eV for Cu, in equilibrium with solid CaPd₂ from the Materials Project, solid CaPd₃In₂ from our own calculations and solid Pd₂CuIn from OQMD. The heat would be −0.26 eV on In, −0.24 eV on Pd1, −0.01 eV on Pd2 and 0.36 eV on Ca, in the growth that favours each. So those differences needn't be site preferences. The Zn prefers the site of Cu to that of In by 0.47 eV where the host is grown poorest in Cu, the site of Cu to that of In by 0.37 eV where it is poorest in In or Ca, and the site of Cu to that of Pd1 by 0.39 eV where it is poorest in Pd. At saturation the heat on Cu is 0.03 eV, with chemical potentials, counted from the elements at 0 K, of −0.66 eV for Zn and 0.00 eV for Cu, in equilibrium with solid CaPd₃In₂ from our own calculations, solid Ca₂Pd₃Cu from Alexandria and solid PdZn from the Materials Project. That heat depends on how stable solid CaPd₃In₂ and solid Ca₂Pd₃Cu really are, for which only a predicted structure was used. The higher the heat at saturation, the less dissolves.", "With the Zn on Cu, relaxing moves the nearest atoms: 6 Pd by 0.01 Å inwards; 3 Ca by 0.07 Å outwards. The Zn stays on the site, and as nearest neighbours has 6 Pd at 2.54 Å and 3 Ca at 2.80 to 2.92 Å. By the cell's stress and the host's bulk modulus, each atom of Zn would swell the crystal by 2.0 Å³, or 12% of a mean atom's volume. This state has no moments, and no run started with one on the solute.", "On In the Zn would change the volume by −6.2 Å³, and has 8 Pd at 2.77 Å. On Pd1 it would change the volume by −0.3 Å³, and has 4 Cu at 2.47 Å, 4 Pd at 2.75 Å and 4 Ca at 3.12 Å. On Pd2 it would change the volume by +0.3 Å³, and has 2 Cu at 2.49 Å, 4 Pd at 2.73 to 2.94 Å and 2 In at 2.89 Å. On Ca it would change the volume by −7.2 Å³, ends 0.64 Å off the site, and has 3 Cu at 2.54 to 2.67 Å and 5 Pd at 2.62 to 2.86 Å.", "No site between the atoms was calculated. Each cell was relaxed again after the Zn had been pushed 0.3 Å off its place, so that no symmetry could hold it. That lowered the cell's energy by 0.06 eV for the lone Zn on Ca, and the results above are for that form. A lower form may still have been missed. Zero-point motion and the entropy of vibrations are left out."]}, "run_times": {"this_property": ["Choice of a supercell: 3 s on 16 vCPUs (AMD EPYC).", "r²SCAN single point, 15 runs: from 31 s (20 atoms, 450 k-points) to 7.9 min (60 atoms, 150 k-points) on 16 vCPUs, summing to 39 min.", "r²SCAN relaxation in a fixed cell, 16 runs (60 atoms, 3×3×3 k-mesh): from 29 s to 3.3 min (both of those: 4 steps) on 16 vCPUs, summing to 27 min.", "Together these used 18 vCPU-hours.", "Its runs, timed or not, include those on the perfect crystal, but not any shared ones behind its elements' energies and its competing phases."]}}